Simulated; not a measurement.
{"formula": "La2BiAsO6", "space_group": "Cmc2_1", "property": "effective masses", "method": {"name": "r²SCAN without spin–orbit coupling or phonons, as the bare bands' conductivity masses, averaged over each edge's carriers at 300 K", "program": "The DFT code and BoltzTraP2 26.3.1"}, "notes": ["A carrier's mass is the harmonic mean over directions.", "The distance to the next band is the least at one k-point, among the states within 0.1 eV of the edge.", "Spin–orbit coupling on its heavy atoms can change the masses markedly.", "Coordinates of k are in the reciprocal axes of the conventional cell.", "The remaining notes are on the crystal's structure and ground state.", "With spin–orbit coupling a gap in r²SCAN is usually too narrow, so it needn't be nearer the real one than the gap without."], "caution": "Some of these results are doubtful; see the notes after them.", "values": {"electron_mass_mₑ": 1.1, "electron_masses_by_direction_mₑ": {"along c": 0.92, "along a": 1.1, "along b": 1.5}, "electron_density_of_states_mass_mₑ": 1.1, "effective_density_of_conduction_states_at_300_K_per_cm3": 3e+19, "conduction_bottom_at": "zone-boundary point k = (0, 1, 0)", "distance_to_the_next_conduction_band_eV": 0.85, "hole_mass_mₑ": 6.5, "hole_masses_by_direction_mₑ": {"along b": 5.1, "along c": 6.1, "along a": 9.7}, "hole_density_of_states_mass_mₑ": 6.9, "effective_density_of_valence_states_at_300_K_per_cm3": 4.5e+20, "valence_top_at": "Γ", "distance_to_the_next_valence_band_eV": 0.14}, "structure": {"cell": {"a": 9.346, "b": 11.595, "c": 6.22}, "sites": [["La", "8b", 0.2, 0.1126, 0], ["Bi", "4a", 0, 0.4023, 0.004], ["As", "4a", 0, 0.17, 0.4378], ["O", "4a", 0, 0.0457, 0.2578], ["O", "4a", 0, 0.2281, 0.8979], ["O", "8b", 0.1458, 0.2492, 0.3253], ["O", "8b", 0.1681, 0.4697, 0.7921]], "relaxed_in": "r²SCAN", "starting_structure": "a calculated one from the Open Quantum Materials Database"}, "ground_state": {"method": "r²SCAN", "program": "dft", "energy_above_hull_meV_per_atom": 114, "magnetic_order": "none"}, "notes_on_the_results": {"notes": ["With spin–orbit coupling the valence top is at a point near k = (0.17, 0, 0), so the holes' masses may differ from these.", "The remaining notes are on the crystal's structure and ground state.", "Without spin–orbit coupling, a wide gap in r²SCAN of an oxide of Bi is typically within about 10% of the measured edge of absorption."], "on_the_method": {"known_error": "We have no test on bands as narrow as its holes', whose masses depend strongly on the functional, and whose real carriers often hop as small polarons."}}, "run_times": {"this_property": ["r²SCAN single point with band energies, 5 runs (20 atoms, 36 k-points): from 16 s (bands at 39 k-points) to 63 s (bands at 320 k-points) on 16 vCPUs (AMD EPYC), summing to 3.4 min.", "r²SCAN single point with band energies (20 atoms, 36 k-points, bands at 1 k-point): 19 s on 4 vCPUs (AMD EPYC).", "BoltzTraP2, band interpolation and Boltzmann transport (20 atoms, 3 bands, 346 irreducible k-points): 4 s on 4 vCPUs (AMD EPYC).", "Together these used 56 vCPU-minutes."]}}